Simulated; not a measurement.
{"formula": "SrCaSi", "space_group": "Pnma", "property": "point defect", "of": {"defect": "B on Si's site"}, "method": {"name": "HSE06 supercell at one k-point, with the atoms held where r²SCAN left them after a search in PBEsol, and corrected for its size", "program": "VASP 6.6.1, with our DFT code for the band gap and the permittivities, and pydefect 0.10.1 for the correction", "known_error": "Only two deep acceptors' levels were checked, which were 0.06 and 0.13 eV deeper than measured."}, "notes": ["Charges from +3 to −1 were calculated, in a supercell of 48 atoms whose images lie 12.2 Å apart. There, at one mean-value k-point, away from Γ, VASP relaxed 17 defect structures with PBEsol, and then, with r²SCAN, the best at each charge that the defect held. A relaxation stops, often at its first step in the second functional, once it is predicted to gain under 4 meV more in the first or 8 meV in the second, and that gain is counted. One that runs out of steps may have up to 50 meV left. The size correction (after Kumagai and Oba) uses a static permittivity of 23 to 26 by axis."], "caution": "Some of these results are doubtful; see the notes after them.", "values": {"host_band_gap_eV": 0.86, "stable_charges": [2, 0, -1], "further_charges_may_be_stable": true, "transition_levels": [{"charges": "+2/0", "above_valence_band_eV": 0.28, "below_conduction_band_eV": 0.57}, {"charges": "0/-1", "above_valence_band_eV": 0.63, "below_conduction_band_eV": 0.23}]}, "structure": {"cell": {"a": 8.098, "b": 4.933, "c": 9.097}, "sites": [["Sr", "4c", 0.0222, 0.25, 0.1794], ["Ca", "4c", 0.1475, 0.25, 0.5744], ["Si", "4c", 0.2681, 0.25, 0.895]], "relaxed_in": "r²SCAN", "starting_structure": "a measured one from the Crystallography Open Database"}, "ground_state": {"method": "r²SCAN", "program": "our DFT code", "energy_above_hull_meV_per_atom": 0, "magnetic_order": "none"}, "notes_on_the_results": {"notes": ["VASP then ran HSE06 on five of the defect's structures and on the perfect cell, with the atoms held. Those are the states that were stable in r²SCAN or might become so, and the hybrid hasn't tested any other charge. The valence-band top is the perfect cell's highest level, moved by r²SCAN's step from its k-point to the true top, and the gap of 0.9 eV is HSE06's by our DFT code.", "A charge of +3 isn't counted, since its last carriers may belong to the host, and stay near the defect only in so small a cell. But it may be a real state of the defect.", "As the Fermi level rises through the gap, the defect's charge seems to go from +3 to +2, then 0, then −1. (+3/+2) isn't settled, and came out 0.18 eV above the valence-band top and 0.67 eV below the conduction-band bottom. (+2/0) lies 0.28 eV above the valence-band top and 0.57 eV below the conduction-band bottom. It takes more than one electron at once, but there the charge +1 lies 0.09 eV higher, so near that a negative U isn't shown. (0/−1) lies 0.63 eV above the valence-band top and 0.23 eV below the conduction-band bottom.", "Counting from the valence-band top, the study from r²SCAN's energies, in the same gap, has (+2/0) at 0.26 eV; (0/−1) at 0.66 eV.", "At a charge of −1, it has 4 Ca at 2.79 to 2.91 Å and 5 Sr at 3.03 to 3.75 Å, where Si had 4 Ca at 3.04 to 3.09 Å and 5 Sr at 3.26 to 3.58 Å. At a charge of 0, with one unpaired electron and 58% of the atoms' spin on one B, it has 4 Ca at 2.81 to 2.98 Å and 5 Sr at 3.05 to 3.75 Å, where Si had 4 Ca at 3.04 to 3.09 Å and 5 Sr at 3.26 to 3.58 Å. At a charge of +2, with one unpaired electron and 42% of the atoms' spin on one B, it has 1 Si at 1.94 Å, 2 Sr at 2.79 Å and 2 Ca at 2.83 to 2.87 Å, where Si had 4 Ca at 3.04 to 3.09 Å and 5 Sr at 3.26 to 3.58 Å (of which 3 Sr are now 5.59 Å away and 2 Ca are now 5.05 Å away), and lies 3.3 Å off the site. At a charge of +3, it has 1 Si at 1.92 Å, 2 Sr at 2.82 Å and 2 Ca at 2.90 Å, where Si had 4 Ca at 3.04 to 3.09 Å and 5 Sr at 3.26 to 3.58 Å (of which 3 Sr are now 5.52 to 5.63 Å away and 2 Ca are now 5.09 Å away), and lies 3.3 Å off the site.", "That near the valence-band top, and at so high a charge, (+3/+2) and (+2/0) may not lie in the gap at all, given the error of the correction for the cell's size.", "No charge more positive than +3 was calculated, though it may reach one, so a level may be missing. At a charge of +2 and +3 it has moved so far that it is really an interstitial beside a vacancy. Only the nearest neighbours are listed, so longer bonds may be left out.", "The remaining notes are on the crystal's structure and ground state.", "At its size, the gap in r²SCAN is typically 20 to 40% too narrow, by our tests, and can be under half the real one."]}, "run_times": {"this_property": ["Our DFT code, r²SCAN single point (12 atoms, 45 k-points): 8 s on 4 vCPUs (AMD EPYC).", "Our DFT code, HSE06 single point with band energies (12 atoms, 54 k-points, bands at 3 k-points): 2.5 min on 16 vCPUs (AMD EPYC).", "Our DFT code, r²SCAN single point with band energies (12 atoms, 54 k-points, bands at 4 k-points): 9 s on 4 vCPUs (AMD EPYC).", "Our DFT code, r²SCAN DFPT Γ-point phonons, permittivity and Born charges with their ground state (12 atoms, 108 k-points, 500-point k-mesh for the density and further k-points of its own for the field's response): 2.3 min on 16 vCPUs (AMD EPYC).", "pydefect, finite-size charge corrections, 23 runs: 1 to 3 s each on 4 vCPUs (AMD EPYC), summing to 50 s.", "Its runs, timed or not, include those on the perfect crystal, and the semilocal search for the defect's structures."]}}